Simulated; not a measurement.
{"material": "amorphous SiO₂/largely crystalline HfO₂ with an oxide layer of 50% Ta and 50% V", "family": "dipole layers between amorphous silica and largely crystalline hafnia", "design": {"dopant": "Ta", "codopant": "V", "share": 50}, "added_cations_1e14_per_cm2": {"Ta": 3.63, "V": 3.63}, "method": "Learned potentials made this structure. NEP89 quenched the two films, and PET-MAD relaxed them, and then, with every mass set to 25 u, melted the middle of the stack at 5000 K, held it at 3200 K for 4.5 ps, cooled it to 1400 K in 9 ps and then to 100 K, and relaxed it. r²SCAN at 500 eV (PAW, Γ point, dipole correction) then relaxed it for up to 12 steps, towards 0.12 eV/Å. Atoms tagged 0 stayed where the potentials put them, and those tagged 2 moved as one body. The undoped stacks' and crystalline oxides' values were calculated beforehand in the DFT code, with the same PAW files. A threshold shift is the vacuum step of a blank, which is the same stack with a layer of HfO₂, less this stack's.", "check_against_measurements": "This method missed its check: for six elements, differences between mean shifts were 0.32 V off, where 0.25 was allowed and predicting no change gives 0.44. That supports a large change's direction, and not its size. The other quantities are unchecked. No measured shift was compared for V.", "limits": "There is no silicon channel, gate metal or fixed charge, and the layer was put at the interface by hand. The potentials have no explicit long-range electrostatics. PET-MAD's energies favour large dipoles more than r²SCAN's do, so it probably exaggerates differences between layers. The slab's free faces can set its gap. The melt's height is fixed by an assumed volume for each oxide, which the added thickness mostly repeats.", "note": "This is one small glass. Its step scatters from glass to glass by 0.6 to 1.2 V, depending on the layer, so only the mean of many is a prediction. A state's shares are as the DFT code divides it among the atoms, and another division would give other shares.", "zero_of_the_shifts": "The blank only adds HfO₂ to HfO₂, which should shift nothing, yet its vacuum step lies 0.26 ± 0.05 V from that of the stack with no layer, for an unknown cause. So the zero of these shifts is unsure by about that much, and those from the blank were mostly more negative than the measured ones.", "threshold_shift_of_all_cells_V": {"mean": -0.324, "standard_error": 0.056, "cells": 124, "mean_from_the_stack_with_no_layer": -0.07}, "r2SCAN": {"vacuum_step_hafnia_less_silica_eV": -1.275, "slab_gap_eV": 2.105, "highest_filled_state_shares": {"Si": 0.0, "O": 0.95, "Hf": 0.01, "Ta": 0.03, "V": 0.0}, "lowest_empty_state_shares": {"Si": 0.0, "O": 0.26, "Hf": 0.03, "Ta": 0.0, "V": 0.71}, "threshold_shift_V": -0.867, "largest_force_left_eV_per_angstrom": 0.109, "dopants": {"Ta": {"effective_coordination_number": 4.68, "oxygen_bond_angstrom": 1.923, "share_of_its_oxygens_on_Si": 0.21, "share_of_its_oxygens_on_Hf": 0.58}, "V": {"effective_coordination_number": 3.92, "oxygen_bond_angstrom": 1.728, "share_of_its_oxygens_on_Si": 0.18, "share_of_its_oxygens_on_Hf": 0.53}}, "Si_O_Si_bridges": 44, "oxygens_on_one_Si": 8, "O_O_bonds": 0}, "structure_from_the_learned_potentials": {"cell_angstrom": [10.5, 10.5, 30.0], "elements": "Si Si O O O Si O Si Si O O Si O O Si O O O O O O Si O O Si Si Si Si O O O Si O O O O Si O Si O O O O O Si O O O Si O O Si O Si O O Si O O O Si O Si O O O O O Si O Si O Hf O Hf O O O O O O O O O Hf Hf Hf Hf O O O O O O O Hf Hf Hf O O O O O Hf Hf O O O O Hf O Hf O O O Hf O Hf Hf O Hf O O Hf O O O O Hf Hf Hf O Hf O O O O O Hf O Hf O O O O O O O O Ta O O V V O Ta O O O Ta O O O O O V Ta O O V O O", "tags": "1101001110111000010010110100001001100010000000110111110001011111001110111111111111212121212221121122212222212222121221221212122121211121211112221111111111111111111111111111", "positions_angstrom": [[9.654, 5.886, 14.918], [5.772, 7.553, 9.63], [6.332, 1.3, 5.282], [4.16, 2.76, 14.92], [5.314, 8.679, 8.489], [4.929, 1.329, 6.136], [3.585, 1.602, 12.198], [8.392, 4.047, 10.622], [2.194, 9.369, 13.443], [9.841, 3.925, 7.009], [7.312, 4.712, 11.686], [9.06, 1.289, 11.818], [1.3, 3.507, 11.451], [1.359, 10.039, 5.529], [8.41, 9.022, 7.476], [3.289, 8.158, 5.709], [5.456, 6.79, 6.505], [9.777, 4.881, 10.674], [3.045, 9.826, 7.722], [9.927, 9.384, 7.047], [4.493, 6.614, 10.101], [8.284, 3.799, 7.471], [2.289, 1.339, 10.063], [0.028, 1.182, 11.139], [10.483, 0.13, 6.174], [10.354, 7.44, 12.52], [7.74, 1.018, 6.056], [6.879, 6.454, 7.2], [4.402, 2.863, 6.216], [0.426, 1.409, 7.044], [0.879, 8.46, 13.216], [3.821, 6.833, 6.488], [3.861, 0.31, 5.445], [5.993, 2.58, 12.592], [9.922, 4.382, 14.309], [8.003, 7.577, 6.871], [0.567, 2.962, 7.435], [3.082, 6.84, 7.966], [1.021, 2.252, 10.435], [7.867, 2.301, 7.043], [8.279, 9.181, 9.068], [9.19, 0.723, 5.303], [6.716, 6.516, 8.819], [3.444, 5.372, 5.862], [4.472, 10.071, 8.495], [1.948, 3.514, 6.861], [5.098, 3.744, 17.064], [4.365, 10.431, 10.076], [2.856, 9.693, 6.091], [9.362, 6.886, 13.678], [7.525, 3.677, 14.259], [3.399, 5.81, 9.159], [6.69, 8.238, 10.81], [9.015, 3.032, 14.452], [8.104, 3.951, 9.062], [0.556, 2.949, 9.053], [3.469, 4.04, 6.811], [1.672, 0.082, 14.396], [7.447, 10.14, 6.838], [9.222, 1.841, 13.35], [6.581, 4.056, 12.989], [2.577, 9.786, 11.906], [0.87, 5.022, 11.002], [0.558, 6.277, 15.665], [3.98, 4.497, 8.316], [5.157, 0.792, 7.669], [2.014, 5.452, 9.913], [8.27, 10.387, 11.53], [3.217, 0.485, 11.064], [7.414, 4.981, 6.775], [8.18, 8.962, 10.698], [9.396, 8.053, 11.331], [7.738, 6.416, 20.559], [8.567, 8.534, 16.921], [7.577, 1.302, 20.545], [6.075, 5.236, 20.677], [9.264, 2.474, 21.135], [2.432, 3.863, 17.789], [7.386, 10.354, 19.049], [9.446, 0.051, 20.443], [7.643, 7.776, 19.035], [7.723, 2.693, 18.854], [2.341, 9.535, 24.709], [5.844, 7.807, 21.047], [2.338, 2.851, 23.184], [9.542, 2.643, 17.888], [5.838, 8.1, 23.19], [9.184, 9.364, 18.806], [4.089, 6.696, 22.704], [5.95, 2.615, 20.888], [9.34, 9.531, 24.714], [7.588, 9.218, 22.897], [2.338, 1.474, 24.656], [9.398, 5.524, 20.117], [4.266, 0.339, 16.43], [4.091, 0.185, 24.281], [2.557, 8.461, 18.498], [3.577, 2.152, 16.925], [2.339, 6.725, 24.659], [0.589, 9.218, 22.894], [0.592, 6.697, 22.703], [5.966, 8.562, 17.282], [0.589, 3.968, 22.891], [5.839, 2.851, 23.184], [7.59, 0.184, 24.282], [2.336, 4.283, 24.71], [7.587, 6.698, 22.703], [10.479, 4.466, 17.418], [4.088, 1.447, 22.7], [7.589, 5.434, 24.283], [0.591, 1.446, 22.698], [9.339, 2.85, 23.184], [9.254, 7.871, 21.128], [5.84, 4.279, 24.713], [0.447, 8.336, 19.175], [4.088, 5.435, 24.285], [7.59, 1.446, 22.699], [5.79, 9.065, 19.374], [0.59, 5.434, 24.282], [9.339, 6.721, 24.657], [0.495, 1.262, 20.676], [4.089, 3.969, 22.896], [1.441, 4.938, 20.259], [9.339, 8.1, 23.188], [2.951, 5.209, 15.716], [4.092, 9.221, 22.893], [9.339, 1.47, 24.652], [9.856, 0.576, 17.737], [2.34, 8.101, 23.187], [3.925, 0.931, 20.535], [0.59, 0.185, 24.28], [2.417, 7.478, 20.859], [4.268, 6.395, 20.65], [4.172, 2.125, 18.88], [5.838, 9.529, 24.718], [6.592, 8.812, 14.871], [9.34, 4.281, 24.711], [2.46, 2.609, 21.002], [5.852, 3.808, 19.193], [5.727, 0.051, 20.841], [0.404, 6.812, 20.527], [5.84, 1.469, 24.651], [7.59, 3.969, 22.894], [5.836, 6.72, 24.659], [3.533, 8.782, 14.164], [1.65, 1.754, 16.515], [4.33, 7.403, 19.006], [0.696, 2.536, 19.128], [5.19, 0.375, 13.987], [4.7, 9.176, 15.706], [7.27, 0.478, 16.264], [6.957, 5.477, 18.325], [7.92, 9.671, 15.643], [2.291, 3.741, 19.573], [8.413, 6.044, 15.961], [4.708, 4.808, 15.502], [3.502, 8.221, 16.716], [1.351, 9.447, 17.028], [0.854, 6.24, 12.05], [0.612, 0.24, 16.019], [8.345, 2.494, 11.039], [1.74, 6.447, 18.089], [3.921, 4.575, 19.749], [9.517, 10.119, 15.032], [5.365, 4.895, 13.659], [1.377, 5.325, 16.925], [7.174, 6.944, 17.146], [9.308, 2.428, 15.912], [3.941, 9.892, 19.065], [4.71, 1.819, 13.497], [5.672, 6.288, 16.071], [2.098, 0.085, 20.626]]}, "structure_after_r2SCAN": {"cell_angstrom": [10.5, 10.5, 30.0], "elements": "Si Si O O O Si O Si Si O O Si O O Si O O O O O O Si O O Si Si Si Si O O O Si O O O O Si O Si O O O O O Si O O O Si O O Si O Si O O Si O O O Si O Si O O O O O Si O Si O Hf O Hf O O O O O O O O O Hf Hf Hf Hf O O O O O O O Hf Hf Hf O O O O O Hf Hf O O O O Hf O Hf O O O Hf O Hf Hf O Hf O O Hf O O O O Hf Hf Hf O Hf O O O O O Hf O Hf O O O O O O O O Ta O O V V O Ta O O O Ta O O O O O V Ta O O V O O", "tags": "1101001110111000010010110100001001100010000000110111110001011111001110111111111111212121212221121122212222212222121221221212122121211121211112221111111111111111111111111111", "positions_angstrom": [[9.653, 5.706, 14.76], [5.765, 7.549, 9.625], [6.332, 1.3, 5.282], [4.212, 2.567, 14.708], [5.314, 8.679, 8.489], [4.929, 1.329, 6.136], [3.492, 1.475, 12.151], [8.438, 4.038, 10.599], [2.181, 9.221, 13.295], [9.841, 3.925, 7.009], [7.336, 4.721, 11.607], [9.074, 1.231, 11.769], [1.333, 3.449, 11.428], [1.359, 10.039, 5.529], [8.41, 9.022, 7.476], [3.289, 8.158, 5.709], [5.456, 6.79, 6.505], [9.82, 4.86, 10.637], [3.045, 9.826, 7.722], [9.927, 9.384, 7.047], [4.493, 6.609, 10.099], [8.284, 3.799, 7.471], [2.268, 1.278, 9.97], [0.053, 1.13, 11.122], [10.483, 0.13, 6.174], [10.33, 7.343, 12.449], [7.74, 1.018, 6.056], [6.879, 6.454, 7.2], [4.402, 2.863, 6.216], [0.426, 1.409, 7.044], [0.827, 8.362, 13.166], [3.821, 6.833, 6.488], [3.861, 0.31, 5.445], [5.953, 2.547, 12.268], [9.854, 4.209, 14.125], [8.003, 7.577, 6.871], [0.567, 2.962, 7.435], [3.082, 6.84, 7.966], [1.031, 2.207, 10.405], [7.867, 2.301, 7.043], [8.279, 9.181, 9.068], [9.19, 0.723, 5.303], [6.716, 6.516, 8.819], [3.444, 5.372, 5.862], [4.472, 10.071, 8.495], [1.948, 3.514, 6.861], [5.039, 3.535, 16.846], [4.376, 10.415, 10.07], [2.856, 9.693, 6.091], [9.321, 6.749, 13.57], [7.392, 3.551, 14.104], [3.408, 5.807, 9.154], [6.681, 8.22, 10.808], [8.881, 2.924, 14.356], [8.104, 3.951, 9.062], [0.556, 2.949, 9.053], [3.469, 4.04, 6.811], [1.701, -0.07, 14.266], [7.447, 10.14, 6.838], [9.159, 1.703, 13.321], [6.511, 3.991, 12.799], [2.485, 9.654, 11.747], [0.908, 4.963, 10.978], [0.544, 6.105, 15.506], [3.98, 4.497, 8.316], [5.157, 0.792, 7.669], [2.03, 5.42, 9.891], [8.276, 10.343, 11.488], [3.149, 0.393, 10.986], [7.414, 4.981, 6.775], [8.173, 8.917, 10.677], [9.386, 7.983, 11.269], [7.703, 5.996, 20.207], [8.505, 8.28, 16.614], [7.529, 0.903, 20.259], [6.034, 4.812, 20.422], [9.238, 2.049, 20.787], [2.4, 3.617, 17.589], [7.356, 10.025, 18.756], [9.397, -0.378, 20.203], [7.667, 7.477, 18.76], [7.607, 2.388, 18.65], [2.293, 9.032, 24.403], [5.841, 7.353, 20.75], [2.29, 2.348, 22.878], [9.454, 2.473, 17.77], [5.79, 7.597, 22.883], [9.18, 9.102, 18.458], [4.041, 6.194, 22.397], [5.806, 2.143, 20.601], [9.292, 9.029, 24.408], [7.54, 8.716, 22.591], [2.29, 0.972, 24.35], [9.369, 5.112, 19.672], [4.2, 0.122, 16.103], [4.043, -0.317, 23.975], [2.468, 8.314, 18.457], [3.525, 1.927, 16.641], [2.291, 6.223, 24.353], [0.541, 8.716, 22.588], [0.544, 6.195, 22.396], [5.926, 8.272, 17.044], [0.541, 3.466, 22.585], [5.791, 2.349, 22.878], [7.542, -0.318, 23.976], [2.289, 3.781, 24.404], [7.539, 6.196, 22.397], [10.497, 4.22, 17.191], [4.04, 0.945, 22.394], [7.541, 4.932, 23.976], [0.543, 0.944, 22.392], [9.291, 2.348, 22.877], [9.201, 7.357, 20.854], [5.792, 3.777, 24.407], [0.344, 8.019, 18.96], [4.041, 4.932, 23.978], [7.542, 0.944, 22.393], [5.798, 8.693, 19.137], [0.542, 4.932, 23.975], [9.292, 6.219, 24.35], [0.468, 0.832, 20.347], [4.041, 3.466, 22.59], [1.423, 4.543, 20.122], [9.291, 7.598, 22.882], [2.89, 4.987, 15.528], [4.044, 8.719, 22.586], [9.291, 0.968, 24.346], [9.796, 0.424, 17.563], [2.292, 7.599, 22.88], [3.969, 0.582, 20.197], [0.542, -0.317, 23.974], [2.357, 7.145, 20.604], [4.221, 6.015, 20.352], [4.149, 1.816, 18.567], [5.79, 9.026, 24.412], [6.552, 8.578, 14.617], [9.292, 3.779, 24.405], [2.416, 2.11, 20.714], [5.773, 3.443, 18.931], [5.722, -0.373, 20.609], [0.354, 6.4, 20.192], [5.792, 0.966, 24.345], [7.542, 3.466, 22.588], [5.788, 6.218, 24.353], [3.539, 8.602, 13.941], [1.579, 1.574, 16.296], [4.235, 7.142, 18.788], [0.683, 2.258, 18.908], [5.376, 0.267, 13.632], [4.618, 8.903, 15.554], [7.169, 0.222, 16.054], [6.878, 5.219, 18.107], [7.848, 9.459, 15.373], [2.219, 3.366, 19.341], [8.412, 5.758, 15.804], [4.648, 4.602, 15.282], [3.383, 8.055, 16.564], [1.227, 9.246, 16.911], [0.881, 6.169, 12.033], [0.578, 0.036, 15.837], [8.423, 2.488, 11.022], [1.672, 6.185, 17.993], [3.863, 4.185, 19.552], [9.481, 9.973, 14.848], [5.252, 4.784, 13.432], [1.362, 5.116, 16.754], [7.147, 6.676, 16.912], [9.068, 2.371, 15.841], [4.058, 9.639, 18.739], [4.79, 1.693, 13.26], [5.64, 6.071, 15.832], [2.035, -0.393, 19.962]]}, "run_times": ["melt and quench of 2 cells with the learned potential PET-MAD, 64 runs (172 atoms): 1,992 to 7,139 s each on 4 vCPUs (AMD EPYC, Intel Xeon).", "r²SCAN relaxation, 128 runs (172 atoms): 123 to 1,000 s each on 16 vCPUs (AMD EPYC, Intel Xeon).", "HSE06 single point, 4 runs (172 atoms): 624 to 1,039 s each on 16 vCPUs (AMD EPYC, Intel Xeon)."]}